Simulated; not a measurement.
{"series": "H₂ molecules in amorphous In–Ga–Zn oxides in which Zn is 1/4 of the cations", "what_changes": "how much of the rest is Ga, in place of In, and the rate of cooling where the members' names differ in it", "about": "These values are gathered from the members' own records, and the series may have further members that aren't given here. A pair of members is compared in the methods that have both. The methods disagree on it if two put it in opposite orders, each by more than any stated margin, and it's otherwise too close to tell if one is within that margin. Signs are counted likewise. A percentage is null where the mean size is within the margin. Agreement between methods doesn't show that they're right.", "quantities": [{"quantity": "the mean over sites of the formation energy at charge 0, where H₂ stays whole, in eV", "methods_and_checks": ["Plane-wave PAW DFT, in periodic amorphous cells of about 72 metal atoms that a learned potential quenched and r²SCAN relaxed. r²SCAN found the structures, and the hybrids are single points there. DD-PBE0 has 1/ε∞ of exact exchange, and HISS is a double range-separated hybrid. \"HSE06, relaxed\" is no single point, but has each structure converged again in HSE06. At each charge DFT relaxed starting structures about the site, and for a full shell that stayed there a learned potential proposed more. The lowest form at the site was taken, which needn't be the lowest in the cell. Where hops were searched, it then settled, step by step, into any lower minimum that it reaches with its electrons kept, either over less than 0.2 eV or, if that minimum is no hop away, by a way no higher than its lowest hop. Values are for the settled form unless they say otherwise. Only intact H₂ was searched, and a split pair may lie lower. Its turning is treated as a harmonic vibration, which is crude in a wide void. A formation energy has the Fermi level at the conduction edge, counts O from ½O₂ and H from ½H₂ at rest, and has Kumagai and Oba's correction for a charge's images. A level (q/q′) is the Fermi level at which those charges tie. Levels are counted from the same method's conduction edge in the perfect cell, with its atoms at rest, so a negative one is in the gap and a positive one in the band. A site that has no such form, as one that traps nothing, has no value. Two sites of a cell that give the same values, as where they lead to one form, count once. The methods share their sites, so they can agree on a difference that is only the sites' scatter, and the margin is only about one standard error of a difference. From each method's conduction edge, 29 levels lay on average 0.57 eV higher in r²SCAN than in the RPA with G₀W₀'s edge, and 0.40 higher in HSE06 (19 and 14% of G₀W₀'s gap). DD-PBE0's and HISS's differed from the RPA's by 2 and 5% of it (root mean squares), though their gaps are 17% wider. In a larger sample r²SCAN's offset from the RPA was about 60% greater in Ga₂O₃ than in In-rich films, and HSE06's 35% (from seven and eight levels), so both probably understate a fall in levels with Ga. Shallow forms may ionise in a larger cell, and are commonest in films with little Ga. We found no measured energy of H₂ in such a film, so that is unchecked. In crystalline ZnO, r²SCAN's harmonic H–H stretch was 1.4% under the one that measured lines imply."], "members": [{"member": "In:Ga:Zn = 2:1:1, cooled at 10 K/ps", "note": "Over 7 of 8 sites, with a standard error of about 0.06.", "r²SCAN": 0.15, "HSE06": 0.25, "DD-PBE0": 0.24, "HISS": 0.18, "HSE06, relaxed": 0.26}, {"member": "In:Ga:Zn = 1:2:1, cooled at 10 K/ps", "note": "Over 8 of 8 sites, with a standard error of about 0.03.", "r²SCAN": 0.1, "HSE06": 0.21, "DD-PBE0": 0.19, "HISS": 0.15, "HSE06, relaxed": 0.21}], "agreement": {"margin": 0.09, "all methods": {"on_each_member's_sign": {"agree": 2, "disagree": 0}, "on_each_pair's_order": {"agree": 0, "disagree": 0, "too_close_to_tell": 1}}, "HSE06 against r²SCAN": {"on_each_member's_sign": {"agree": 2, "disagree": 0}, "on_each_pair's_order": {"agree": 0, "disagree": 0, "too_close_to_tell": 1}, "mean_difference": 0.105, "mean_absolute_difference_as_percent_of_the_mean_size": 84.0, "mean_absolute_difference_in_changes_between_members_as_percent_of_their_mean_size": null}, "DD-PBE0 against r²SCAN": {"on_each_member's_sign": {"agree": 2, "disagree": 0}, "on_each_pair's_order": {"agree": 0, "disagree": 0, "too_close_to_tell": 1}, "mean_difference": 0.09, "mean_absolute_difference_as_percent_of_the_mean_size": 72.0, "mean_absolute_difference_in_changes_between_members_as_percent_of_their_mean_size": null}, "HISS against r²SCAN": {"on_each_member's_sign": {"agree": 2, "disagree": 0}, "on_each_pair's_order": {"agree": 0, "disagree": 0, "too_close_to_tell": 1}, "mean_difference": 0.04, "mean_absolute_difference_as_percent_of_the_mean_size": 32.0, "mean_absolute_difference_in_changes_between_members_as_percent_of_their_mean_size": null}, "HSE06, relaxed against r²SCAN": {"on_each_member's_sign": {"agree": 2, "disagree": 0}, "on_each_pair's_order": {"agree": 0, "disagree": 0, "too_close_to_tell": 1}, "mean_difference": 0.11, "mean_absolute_difference_as_percent_of_the_mean_size": 88.0, "mean_absolute_difference_in_changes_between_members_as_percent_of_their_mean_size": null}}}, {"quantity": "the mean over sites of the barrier of the lowest hop found at charge 0 (from H₂ to one H on metal and a hydroxyl), in eV", "methods_and_checks": ["Plane-wave PAW DFT, in periodic amorphous cells of about 72 metal atoms that a learned potential quenched and r²SCAN relaxed. r²SCAN found the structures, and the hybrids are single points there. DD-PBE0 has 1/ε∞ of exact exchange, and HISS is a double range-separated hybrid. \"HSE06, relaxed\" is no single point, but has each structure converged again in HSE06. At each charge DFT relaxed starting structures about the site, and for a full shell that stayed there a learned potential proposed more. The lowest form at the site was taken, which needn't be the lowest in the cell. Where hops were searched, it then settled, step by step, into any lower minimum that it reaches with its electrons kept, either over less than 0.2 eV or, if that minimum is no hop away, by a way no higher than its lowest hop. Values are for the settled form unless they say otherwise. Only intact H₂ was searched, and a split pair may lie lower. Its turning is treated as a harmonic vibration, which is crude in a wide void. A hop moves an O or H by over 1.5 Å to another site, or changes what an H is bonded to. It keeps any trapped electrons at every minimum and saddle on its way, and in r²SCAN has a barrier back of at least 0.15 eV. Its barrier is r²SCAN's highest saddle over the start, with no zero-point energy or correction for images. Where it has several, those within 0.1 eV of that one were tested too, and some lower ones, as where its prefactor is large. Its rate adds the waiting time over any of them that lengthens the wait by a quarter or more in some method. An untested one may still be the slowest. A rate is along that one way, and counts no time in any minimum but the start. A hop's end may fall further. A single hop may be undone, so these aren't the activation energies of diffusion. A hop is a site's lowest of its sort in r²SCAN, even where the defect would sooner ionise. A site has no value where none of that sort was converged, and may have none where its search suggests a lower one, so those that have one needn't be typical. Nor has it one in a method in which the hop is shallow, with a filled level at its start or a counted saddle over the conduction edge or within 0.3 eV of it. Two sites of a cell that give the same values, as where they lead to one form, count once. The methods share their sites, so they can agree on a difference that is only the sites' scatter, and the margin is only about one standard error of a difference. Against the RPA at the same structures, 36 barriers of defects with H were on average 12% lower in r²SCAN, and 7 to 8% in HSE06 and DD-PBE0, while HISS's scattered by 12%. For 24 of bare vacancies, the root mean square difference was 5% in HSE06 and DD-PBE0, 10% in r²SCAN and 14% in HISS. Converged again in cells eight times as large, in r²SCAN at the lower cutoff, 61 barriers moved by 0.10 eV (root mean square; 12% of their mean), and most where the defect rearranges the film widely. Nine more had saddles whose filled level lay over r²SCAN's conduction edge or within 0.3 eV of it, and at least four of those ionised. Even with their electrons kept at the defect, the nine fell by 25% on average (17% in HSE06 at those structures), and two by over 75%. We found no measured barrier or rate that is known to be this defect's, so these values are unchecked. Models of films' anneals and transistors' drift that were built on like calculations have missed their tests against measurements."], "members": [{"member": "In:Ga:Zn = 2:1:1, cooled at 10 K/ps", "note": "Over 7 of 8 sites, with a standard error of about 0.07.", "r²SCAN": 0.5, "HSE06": 0.53, "DD-PBE0": 0.55, "HISS": 0.66, "HSE06, relaxed": 0.53}, {"member": "In:Ga:Zn = 1:2:1, cooled at 10 K/ps", "note": "Over 7 of 8 sites, with a standard error of about 0.09.", "r²SCAN": 0.55, "HSE06": 0.56, "DD-PBE0": 0.57, "HISS": 0.62, "HSE06, relaxed": 0.56}], "agreement": {"margin": 0.13, "all methods": {"on_each_member's_sign": {"agree": 2, "disagree": 0}, "on_each_pair's_order": {"agree": 0, "disagree": 0, "too_close_to_tell": 1}}, "HSE06 against r²SCAN": {"on_each_member's_sign": {"agree": 2, "disagree": 0}, "on_each_pair's_order": {"agree": 0, "disagree": 0, "too_close_to_tell": 1}, "mean_difference": 0.02, "mean_absolute_difference_as_percent_of_the_mean_size": 3.8, "mean_absolute_difference_in_changes_between_members_as_percent_of_their_mean_size": null}, "DD-PBE0 against r²SCAN": {"on_each_member's_sign": {"agree": 2, "disagree": 0}, "on_each_pair's_order": {"agree": 0, "disagree": 0, "too_close_to_tell": 1}, "mean_difference": 0.035, "mean_absolute_difference_as_percent_of_the_mean_size": 6.7, "mean_absolute_difference_in_changes_between_members_as_percent_of_their_mean_size": null}, "HISS against r²SCAN": {"on_each_member's_sign": {"agree": 2, "disagree": 0}, "on_each_pair's_order": {"agree": 0, "disagree": 0, "too_close_to_tell": 1}, "mean_difference": 0.115, "mean_absolute_difference_as_percent_of_the_mean_size": 21.9, "mean_absolute_difference_in_changes_between_members_as_percent_of_their_mean_size": null}, "HSE06, relaxed against r²SCAN": {"on_each_member's_sign": {"agree": 2, "disagree": 0}, "on_each_pair's_order": {"agree": 0, "disagree": 0, "too_close_to_tell": 1}, "mean_difference": 0.02, "mean_absolute_difference_as_percent_of_the_mean_size": 3.8, "mean_absolute_difference_in_changes_between_members_as_percent_of_their_mean_size": null}}}, {"quantity": "the mean over sites of log10 of the rate per second of the lowest hop found at charge 0 (from H₂ to one H on metal and a hydroxyl), at 400 °C", "methods_and_checks": ["Plane-wave PAW DFT, in periodic amorphous cells of about 72 metal atoms that a learned potential quenched and r²SCAN relaxed. r²SCAN found the structures, and the hybrids are single points there. DD-PBE0 has 1/ε∞ of exact exchange, and HISS is a double range-separated hybrid. \"HSE06, relaxed\" is no single point, but has each structure converged again in HSE06. At each charge DFT relaxed starting structures about the site, and for a full shell that stayed there a learned potential proposed more. The lowest form at the site was taken, which needn't be the lowest in the cell. Where hops were searched, it then settled, step by step, into any lower minimum that it reaches with its electrons kept, either over less than 0.2 eV or, if that minimum is no hop away, by a way no higher than its lowest hop. Values are for the settled form unless they say otherwise. Only intact H₂ was searched, and a split pair may lie lower. Its turning is treated as a harmonic vibration, which is crude in a wide void. A hop moves an O or H by over 1.5 Å to another site, or changes what an H is bonded to. It keeps any trapped electrons at every minimum and saddle on its way, and in r²SCAN has a barrier back of at least 0.15 eV. Its barrier is r²SCAN's highest saddle over the start, with no zero-point energy or correction for images. Where it has several, those within 0.1 eV of that one were tested too, and some lower ones, as where its prefactor is large. Its rate adds the waiting time over any of them that lengthens the wait by a quarter or more in some method. An untested one may still be the slowest. A rate is along that one way, and counts no time in any minimum but the start. A hop's end may fall further. A single hop may be undone, so these aren't the activation energies of diffusion. A hop is a site's lowest of its sort in r²SCAN, even where the defect would sooner ionise. A site has no value where none of that sort was converged, and may have none where its search suggests a lower one, so those that have one needn't be typical. Nor has it one in a method in which the hop is shallow, with a filled level at its start or a counted saddle over the conduction edge or within 0.3 eV of it. Rates are from harmonic transition-state theory with quantum modes and no thermal expansion, times Skodje and Truhlar's tunnelling factor for a parabolic barrier. A prefactor is one saddle's rate divided by exp(−barrier/kT), so it includes the zero-point energy, which the barrier leaves out. Every method's rate has r²SCAN's prefactor, in which any other mode within 15 cm⁻¹ of zero counts as 15. Two sites of a cell that give the same values, as where they lead to one form, count once. The methods share their sites, so they can agree on a difference that is only the sites' scatter, and the margin is only about one standard error of a difference. Against the RPA at the same structures, 36 barriers of defects with H were on average 12% lower in r²SCAN, and 7 to 8% in HSE06 and DD-PBE0, while HISS's scattered by 12%. For 24 of bare vacancies, the root mean square difference was 5% in HSE06 and DD-PBE0, 10% in r²SCAN and 14% in HISS. Converged again in cells eight times as large, in r²SCAN at the lower cutoff, 61 barriers moved by 0.10 eV (root mean square; 12% of their mean), and most where the defect rearranges the film widely. Nine more had saddles whose filled level lay over r²SCAN's conduction edge or within 0.3 eV of it, and at least four of those ionised. Even with their electrons kept at the defect, the nine fell by 25% on average (17% in HSE06 at those structures), and two by over 75%. We found no measured barrier or rate that is known to be this defect's, so these values are unchecked. Models of films' anneals and transistors' drift that were built on like calculations have missed their tests against measurements."], "members": [{"member": "In:Ga:Zn = 2:1:1, cooled at 10 K/ps", "note": "Over 7 of 8 sites, with a standard error of about 0.65.", "r²SCAN": 8.8, "HSE06": 8.6, "DD-PBE0": 8.5, "HISS": 7.6, "HSE06, relaxed": 8.6}, {"member": "In:Ga:Zn = 1:2:1, cooled at 10 K/ps", "note": "Over 7 of 8 sites, with a standard error of about 0.66.", "r²SCAN": 7.9, "HSE06": 7.8, "DD-PBE0": 7.7, "HISS": 7.3, "HSE06, relaxed": 7.7}], "agreement": {"margin": 0.93, "all methods": {"on_each_member's_sign": {"agree": 2, "disagree": 0}, "on_each_pair's_order": {"agree": 0, "disagree": 0, "too_close_to_tell": 1}}, "HSE06 against r²SCAN": {"on_each_member's_sign": {"agree": 2, "disagree": 0}, "on_each_pair's_order": {"agree": 0, "disagree": 0, "too_close_to_tell": 1}, "mean_difference": -0.15, "mean_absolute_difference_as_percent_of_the_mean_size": 1.8, "mean_absolute_difference_in_changes_between_members_as_percent_of_their_mean_size": null}, "DD-PBE0 against r²SCAN": {"on_each_member's_sign": {"agree": 2, "disagree": 0}, "on_each_pair's_order": {"agree": 0, "disagree": 0, "too_close_to_tell": 1}, "mean_difference": -0.25, "mean_absolute_difference_as_percent_of_the_mean_size": 3.0, "mean_absolute_difference_in_changes_between_members_as_percent_of_their_mean_size": null}, "HISS against r²SCAN": {"on_each_member's_sign": {"agree": 2, "disagree": 0}, "on_each_pair's_order": {"agree": 0, "disagree": 0, "too_close_to_tell": 1}, "mean_difference": -0.9, "mean_absolute_difference_as_percent_of_the_mean_size": 10.8, "mean_absolute_difference_in_changes_between_members_as_percent_of_their_mean_size": null}, "HSE06, relaxed against r²SCAN": {"on_each_member's_sign": {"agree": 2, "disagree": 0}, "on_each_pair's_order": {"agree": 0, "disagree": 0, "too_close_to_tell": 1}, "mean_difference": -0.2, "mean_absolute_difference_as_percent_of_the_mean_size": 2.4, "mean_absolute_difference_in_changes_between_members_as_percent_of_their_mean_size": null}}}, {"quantity": "the mean over sites of the barrier of the lowest hop found at charge 0 (H₂ moves to another place), in eV", "methods_and_checks": ["Plane-wave PAW DFT, in periodic amorphous cells of about 72 metal atoms that a learned potential quenched and r²SCAN relaxed. r²SCAN found the structures, and the hybrids are single points there. DD-PBE0 has 1/ε∞ of exact exchange, and HISS is a double range-separated hybrid. \"HSE06, relaxed\" is no single point, but has each structure converged again in HSE06. At each charge DFT relaxed starting structures about the site, and for a full shell that stayed there a learned potential proposed more. The lowest form at the site was taken, which needn't be the lowest in the cell. Where hops were searched, it then settled, step by step, into any lower minimum that it reaches with its electrons kept, either over less than 0.2 eV or, if that minimum is no hop away, by a way no higher than its lowest hop. Values are for the settled form unless they say otherwise. Only intact H₂ was searched, and a split pair may lie lower. Its turning is treated as a harmonic vibration, which is crude in a wide void. A hop moves an O or H by over 1.5 Å to another site, or changes what an H is bonded to. It keeps any trapped electrons at every minimum and saddle on its way, and in r²SCAN has a barrier back of at least 0.15 eV. Its barrier is r²SCAN's highest saddle over the start, with no zero-point energy or correction for images. Where it has several, those within 0.1 eV of that one were tested too, and some lower ones, as where its prefactor is large. Its rate adds the waiting time over any of them that lengthens the wait by a quarter or more in some method. An untested one may still be the slowest. A rate is along that one way, and counts no time in any minimum but the start. A hop's end may fall further. A single hop may be undone, so these aren't the activation energies of diffusion. A hop is a site's lowest of its sort in r²SCAN, even where the defect would sooner ionise. A site has no value where none of that sort was converged, and may have none where its search suggests a lower one, so those that have one needn't be typical. Nor has it one in a method in which the hop is shallow, with a filled level at its start or a counted saddle over the conduction edge or within 0.3 eV of it. Two sites of a cell that give the same values, as where they lead to one form, count once. The methods share their sites, so they can agree on a difference that is only the sites' scatter, and the margin is only about one standard error of a difference. Against the RPA at the same structures, 36 barriers of defects with H were on average 12% lower in r²SCAN, and 7 to 8% in HSE06 and DD-PBE0, while HISS's scattered by 12%. For 24 of bare vacancies, the root mean square difference was 5% in HSE06 and DD-PBE0, 10% in r²SCAN and 14% in HISS. Converged again in cells eight times as large, in r²SCAN at the lower cutoff, 61 barriers moved by 0.10 eV (root mean square; 12% of their mean), and most where the defect rearranges the film widely. Nine more had saddles whose filled level lay over r²SCAN's conduction edge or within 0.3 eV of it, and at least four of those ionised. Even with their electrons kept at the defect, the nine fell by 25% on average (17% in HSE06 at those structures), and two by over 75%. We found no measured barrier or rate that is known to be this defect's, so these values are unchecked. Models of films' anneals and transistors' drift that were built on like calculations have missed their tests against measurements."], "members": [{"member": "In:Ga:Zn = 2:1:1, cooled at 10 K/ps", "note": "Over 6 of 8 sites, with a standard error of about 0.13.", "r²SCAN": 0.96, "HSE06": 0.97, "DD-PBE0": 0.97, "HISS": 1.01, "HSE06, relaxed": 0.97}, {"member": "In:Ga:Zn = 1:2:1, cooled at 10 K/ps", "note": "Over 7 of 8 sites, with a standard error of about 0.17.", "r²SCAN": 0.96, "HSE06": 0.95, "DD-PBE0": 0.95, "HISS": 0.98, "HSE06, relaxed": 0.95}], "agreement": {"margin": 0.24, "all methods": {"on_each_member's_sign": {"agree": 2, "disagree": 0}, "on_each_pair's_order": {"agree": 0, "disagree": 0, "too_close_to_tell": 1}}, "HSE06 against r²SCAN": {"on_each_member's_sign": {"agree": 2, "disagree": 0}, "on_each_pair's_order": {"agree": 0, "disagree": 0, "too_close_to_tell": 1}, "mean_difference": 0.0, "mean_absolute_difference_as_percent_of_the_mean_size": 1.0, "mean_absolute_difference_in_changes_between_members_as_percent_of_their_mean_size": null}, "DD-PBE0 against r²SCAN": {"on_each_member's_sign": {"agree": 2, "disagree": 0}, "on_each_pair's_order": {"agree": 0, "disagree": 0, "too_close_to_tell": 1}, "mean_difference": 0.0, "mean_absolute_difference_as_percent_of_the_mean_size": 1.0, "mean_absolute_difference_in_changes_between_members_as_percent_of_their_mean_size": null}, "HISS against r²SCAN": {"on_each_member's_sign": {"agree": 2, "disagree": 0}, "on_each_pair's_order": {"agree": 0, "disagree": 0, "too_close_to_tell": 1}, "mean_difference": 0.035, "mean_absolute_difference_as_percent_of_the_mean_size": 3.6, "mean_absolute_difference_in_changes_between_members_as_percent_of_their_mean_size": null}, "HSE06, relaxed against r²SCAN": {"on_each_member's_sign": {"agree": 2, "disagree": 0}, "on_each_pair's_order": {"agree": 0, "disagree": 0, "too_close_to_tell": 1}, "mean_difference": 0.0, "mean_absolute_difference_as_percent_of_the_mean_size": 1.0, "mean_absolute_difference_in_changes_between_members_as_percent_of_their_mean_size": null}}}, {"quantity": "the mean over sites of log10 of the rate per second of the lowest hop found at charge 0 (H₂ moves to another place), at 400 °C", "methods_and_checks": ["Plane-wave PAW DFT, in periodic amorphous cells of about 72 metal atoms that a learned potential quenched and r²SCAN relaxed. r²SCAN found the structures, and the hybrids are single points there. DD-PBE0 has 1/ε∞ of exact exchange, and HISS is a double range-separated hybrid. \"HSE06, relaxed\" is no single point, but has each structure converged again in HSE06. At each charge DFT relaxed starting structures about the site, and for a full shell that stayed there a learned potential proposed more. The lowest form at the site was taken, which needn't be the lowest in the cell. Where hops were searched, it then settled, step by step, into any lower minimum that it reaches with its electrons kept, either over less than 0.2 eV or, if that minimum is no hop away, by a way no higher than its lowest hop. Values are for the settled form unless they say otherwise. Only intact H₂ was searched, and a split pair may lie lower. Its turning is treated as a harmonic vibration, which is crude in a wide void. A hop moves an O or H by over 1.5 Å to another site, or changes what an H is bonded to. It keeps any trapped electrons at every minimum and saddle on its way, and in r²SCAN has a barrier back of at least 0.15 eV. Its barrier is r²SCAN's highest saddle over the start, with no zero-point energy or correction for images. Where it has several, those within 0.1 eV of that one were tested too, and some lower ones, as where its prefactor is large. Its rate adds the waiting time over any of them that lengthens the wait by a quarter or more in some method. An untested one may still be the slowest. A rate is along that one way, and counts no time in any minimum but the start. A hop's end may fall further. A single hop may be undone, so these aren't the activation energies of diffusion. A hop is a site's lowest of its sort in r²SCAN, even where the defect would sooner ionise. A site has no value where none of that sort was converged, and may have none where its search suggests a lower one, so those that have one needn't be typical. Nor has it one in a method in which the hop is shallow, with a filled level at its start or a counted saddle over the conduction edge or within 0.3 eV of it. Rates are from harmonic transition-state theory with quantum modes and no thermal expansion, times Skodje and Truhlar's tunnelling factor for a parabolic barrier. A prefactor is one saddle's rate divided by exp(−barrier/kT), so it includes the zero-point energy, which the barrier leaves out. Every method's rate has r²SCAN's prefactor, in which any other mode within 15 cm⁻¹ of zero counts as 15. Two sites of a cell that give the same values, as where they lead to one form, count once. The methods share their sites, so they can agree on a difference that is only the sites' scatter, and the margin is only about one standard error of a difference. Against the RPA at the same structures, 36 barriers of defects with H were on average 12% lower in r²SCAN, and 7 to 8% in HSE06 and DD-PBE0, while HISS's scattered by 12%. For 24 of bare vacancies, the root mean square difference was 5% in HSE06 and DD-PBE0, 10% in r²SCAN and 14% in HISS. Converged again in cells eight times as large, in r²SCAN at the lower cutoff, 61 barriers moved by 0.10 eV (root mean square; 12% of their mean), and most where the defect rearranges the film widely. Nine more had saddles whose filled level lay over r²SCAN's conduction edge or within 0.3 eV of it, and at least four of those ionised. Even with their electrons kept at the defect, the nine fell by 25% on average (17% in HSE06 at those structures), and two by over 75%. We found no measured barrier or rate that is known to be this defect's, so these values are unchecked. Models of films' anneals and transistors' drift that were built on like calculations have missed their tests against measurements."], "members": [{"member": "In:Ga:Zn = 2:1:1, cooled at 10 K/ps", "note": "Over 6 of 8 sites, with a standard error of about 1.00.", "r²SCAN": 5.3, "HSE06": 5.2, "DD-PBE0": 5.2, "HISS": 4.9, "HSE06, relaxed": 5.3}, {"member": "In:Ga:Zn = 1:2:1, cooled at 10 K/ps", "note": "Over 7 of 8 sites, with a standard error of about 1.44.", "r²SCAN": 4.9, "HSE06": 4.9, "DD-PBE0": 4.9, "HISS": 4.7, "HSE06, relaxed": 4.9}], "agreement": {"margin": 2.04, "all methods": {"on_each_member's_sign": {"agree": 2, "disagree": 0}, "on_each_pair's_order": {"agree": 0, "disagree": 0, "too_close_to_tell": 1}}, "HSE06 against r²SCAN": {"on_each_member's_sign": {"agree": 2, "disagree": 0}, "on_each_pair's_order": {"agree": 0, "disagree": 0, "too_close_to_tell": 1}, "mean_difference": -0.05, "mean_absolute_difference_as_percent_of_the_mean_size": 1.0, "mean_absolute_difference_in_changes_between_members_as_percent_of_their_mean_size": null}, "DD-PBE0 against r²SCAN": {"on_each_member's_sign": {"agree": 2, "disagree": 0}, "on_each_pair's_order": {"agree": 0, "disagree": 0, "too_close_to_tell": 1}, "mean_difference": -0.05, "mean_absolute_difference_as_percent_of_the_mean_size": 1.0, "mean_absolute_difference_in_changes_between_members_as_percent_of_their_mean_size": null}, "HISS against r²SCAN": {"on_each_member's_sign": {"agree": 2, "disagree": 0}, "on_each_pair's_order": {"agree": 0, "disagree": 0, "too_close_to_tell": 1}, "mean_difference": -0.3, "mean_absolute_difference_as_percent_of_the_mean_size": 5.9, "mean_absolute_difference_in_changes_between_members_as_percent_of_their_mean_size": null}, "HSE06, relaxed against r²SCAN": {"on_each_member's_sign": {"agree": 2, "disagree": 0}, "on_each_pair's_order": {"agree": 0, "disagree": 0, "too_close_to_tell": 1}, "mean_difference": 0.0, "mean_absolute_difference_as_percent_of_the_mean_size": 0.0, "mean_absolute_difference_in_changes_between_members_as_percent_of_their_mean_size": null}}}]}